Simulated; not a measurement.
{"formula": "SrPdSi3", "space_group": "I4mm", "property": "surface energy and work function", "of": {"face": "(1 0 1)", "terminations": ["Si, with Pd at 0.45 Å beneath it as cut", "Sr, with Si at 1.01 Å beneath it as cut"]}, "method": {"name": "r²SCAN on a slab", "program": "dft", "known_error": "In our r²SCAN tests, work functions were 0.2 eV too low on average and up to 0.7 (37 faces of 16 crystals), and five elements' mean surface energies within 21% of measurement; compounds' are untested."}, "notes": ["The surface stress is rough: in our test on one face of a metal, it went from 0.8 to 1.9 N/m with the mesh and the thickness.", "The cut breaks 25.5 Sr–Si (3.23 to 3.35 Å), 8.5 Sr–Pd (3.36 Å), 4.3 Pd–Si (2.44 Å) and 4.3 Si–Si (2.55 Å) bonds per nm², for the two new faces together.", "The slab's two sides differ, so its energy and stress are their means, and any pair of numbers is in the order of the terminations.", "The slab is bare and stoichiometric. A learned potential (PET-OMat) chose its cut and starting positions, from which r²SCAN relaxed it, with its middle held. A reconstruction may have been missed, and no other thickness was tried."], "structure": {"cell": {"a": 4.303, "c": 10.038}, "sites": [["Sr", "2a", 0, 0, 0], ["Pd", "2a", 0, 0, 0.3585], ["Si", "2a", 0, 0, 0.607], ["Si", "4b", 0, 0.5, 0.244]], "relaxed_in": "r²SCAN", "starting_structure": "a calculated one from the Materials Cloud three-dimensional crystals database, as copied in the data set Massive Atomic Diversity", "slab": {"atoms": 20, "thickness_A": 15.8, "surface_cell": {"a": 4.3, "b": 5.87, "gamma": 111.5}}}, "values": {"mean_surface_energy_J_per_m2": 1.1, "work_function_eV": [4.88, 2.08], "mean_tensile_surface_stress_averaged_over_directions_N_per_m": 1.4, "outer_atoms_move_out_from_slab_middle_A": [{"Si": -0.24}, {"Sr": -0.18}]}, "ground_state": {"method": "r²SCAN", "program": "dft", "energy_above_hull_meV_per_atom": 8, "magnetic_order": "none"}, "notes_on_the_results": {"notes": ["Another cut of this face gives 1.01 J/m², as the mean of its two sides."]}, "run_times": {"this_property": ["The learned potential PET-OMat, first guess at the structure, which DFT may not use (5 atoms): 10 s on 4 vCPUs (AMD EPYC).", "The learned potential PET-OMat, screening and relaxations of candidate slabs, 3 runs (at most 112 atoms): from 24 s (1 face) to 2.0 min (12 faces) on 16 vCPUs, summing to 3.6 min.", "r²SCAN relaxation in a fixed cell, 5 runs (cell with vacuum): from 12 s (15 atoms, 81 k-points, 4 steps) to 2.5 min (40 atoms, 35 k-points, 5 steps) on 16 vCPUs (AMD EPYC), summing to 4.6 min.", "r²SCAN single point, 7 runs: from 25 s (10 atoms, 1,053 k-points) to 2.2 min (40 atoms, 70 k-points, cell with vacuum) on 16 vCPUs (AMD EPYC), summing to 6.8 min.", "r²SCAN single point, 3 runs: from 26 s (5 atoms, 13×13×13 k-mesh) to 90 s (5 atoms, 2,873 k-points) on 4 vCPUs (AMD EPYC), summing to 2.5 min.", "Together these used 4.2 vCPU-hours.", "These runs were for 5 cuts of its faces together."]}}